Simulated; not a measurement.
{"formula": "KNaIn2Br4", "space_group": "P2/m", "property": "band gap", "method": {"name": "HSE06, without phonons or spin–orbit coupling, but for the values that name the coupling", "program": "dft", "known_error": "In our tests on 31 oxides and halides of Zn, Cd, Ga, In, Ge, Sn or Sb, HSE06's gap was nearly always narrower than the measured one, by 0.55 eV on average."}, "notes": ["Coordinates of k are in the reciprocal axes of the conventional cell."], "structure": {"cell": {"a": 7.746, "b": 4.46, "c": 8.05, "beta": 108.58}, "sites": [["K", "1a", 0, 0, 0], ["Na", "1e", 0.5, 0.5, 0], ["In", "1f", 0, 0.5, 0.5], ["In", "1g", 0.5, 0, 0.5], ["Br", "2m", 0.2701, 0, 0.7739], ["Br", "2n", 0.2586, 0.5, 0.2333]], "relaxed_in": "r²SCAN+rVV10", "starting_structure": "a calculated one from the Alexandria database"}, "values": {"band_gap_eV": 2.99, "gap_type": "indirect", "valence_top_at": "zone-boundary point k = (0, 0, 0.5)", "conduction_bottom_at": "zone-boundary point k = (0.5, 0.5, −0.5)", "least_direct_gap_eV": 3.13, "least_direct_gap_at": "zone-boundary point k = (0, 0, 0.5)", "band_gap_with_spin_orbit_eV": 2.96}, "ground_state": {"method": "r²SCAN+rVV10", "program": "dft", "energy_above_hull_meV_per_atom": 60, "band_gap_eV": 2.48, "magnetic_order": "none"}, "notes_on_the_results": {"notes": ["The gap with spin–orbit coupling is HSE06's, less the 0.03 eV that the coupling takes from the gap in r²SCAN on this structure."]}, "run_times": {"this_property": ["HSE06 single point with band energies (8 atoms, 45 k-points, bands at 10 k-points): 16 s on 16 vCPUs (Intel Xeon).", "r²SCAN single point, 2 runs (8 atoms): 5 s (36 k-points) and 9 s (144 k-points) on 4 vCPUs (Intel Xeon).", "r²SCAN single point with band energies, 2 runs (8 atoms, 36 k-points): 12 s (bands at 33 k-points) and 18 s (bands at 97 k-points) on 4 vCPUs (Intel Xeon).", "r²SCAN+SOC single point with band energies (8 atoms, 36 k-points, with a search for the band edges over many further k-points): 10 s on 16 vCPUs (Intel Xeon).", "Together these used 9.9 vCPU-minutes.", "Of these, the runs added for a study of the band edges with spin–orbit coupling (methods run: r²SCAN, r²SCAN+SOC) used 5.6 vCPU-minutes.", "A calculation may also rest on runs that weren't added for it."]}}